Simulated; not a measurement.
{"formula": "BaCaAl4O8", "space_group": "P-31m", "property": "Seebeck coefficient against doping and temperature", "of": {"carriers": "electrons"}, "method": {"name": "Boltzmann equation at a constant relaxation time, on HSE06's bands with spin–orbit coupling, as our own script fitted them to its levels and r²SCAN's", "program": "The DFT code and BoltzTraP2 26.3.1", "known_error": "In our only tests with gaps over 1 eV in r²SCAN, on three oxides and TiCoSb, whose gaps reach 2.2 eV, it fell short of all 14 measured coefficients, typically by a third."}, "notes": ["BoltzTraP2 interpolated the bands from 53 k-points that symmetry leaves distinct, and misses further points near the edges by about 1 meV.", "Each mass is that of one parabolic band with as many electrons and the same conductivity or Seebeck coefficient.", "The values without an axis are for grains of all orientations side by side.", "While one sign of carrier conducts, the coefficient depends on how the relaxation time changes with energy, and not on its length. The second set of values has scattering in proportion to the density of states, which in doped crystals missed measurements by more, nearly always falling short, and sometimes had the wrong sign.", "The highest power factor is sought among the dopings of 10¹⁷ to 10²¹ per cm³ that give the coefficient the carriers' own sign, and leave the Fermi level within 0.5 eV of the gap.", "Doping only moves the Fermi level in the static crystal's bands, which is crude at 10²¹ per cm³. Phonon drag and polarons are left out, and whether the crystal can be so doped or so heated isn't calculated.", "The remaining notes are on the crystal's structure and ground state.", "The gap in r²SCAN is typically 20 to 30% too narrow, by our tests."], "caution": "Some of these results are doubtful; see the notes after them.", "structure": {"cell": {"a": 5.226, "c": 7.551}, "sites": [["Ba", "1a", 0, 0, 0], ["Ca", "1b", 0, 0, 0.5], ["Al", "4h", "1/3", "2/3", 0.232], ["O", "2c", "1/3", "2/3", 0], ["O", "6k", 0.354, 0, 0.2995]], "relaxed_in": "r²SCAN", "starting_structure": "a calculated one from the Open Quantum Materials Database"}, "values": {"net_doping_per_cm3": [1e+18, 1e+19, 1e+20, 1e+21], "seebeck_coefficient_microvolt_per_K": {"300 K": [-376, -188, -54, null], "600 K": [-465, -270, -103, null], "900 K": [-518, -322, -144, null]}, "seebeck_coefficient_with_scattering_by_density_of_states_microvolt_per_K": {"300 K": [-327, -148, -33, null], "600 K": [-417, -224, -68, null], "900 K": [-468, -273, -101, null]}, "seebeck_coefficient_by_axis_microvolt_per_K": {"a": {"300 K": [-376, -188, -54, null], "600 K": [-465, -270, -103, null], "900 K": [-518, -322, -143, null]}, "c": {"300 K": [-375, -187, -55, null], "600 K": [-464, -270, -104, null], "900 K": [-518, -322, -145, null]}}, "conductivity_over_relaxation_time_1e18_per_ohm_m_s": {"300 K": [0.07, 0.69, 6.6, null], "600 K": [0.068, 0.68, 6.5, null], "900 K": [0.066, 0.66, 6.3, null]}, "conductivity_over_relaxation_time_by_axis_1e18_per_ohm_m_s": {"a": {"300 K": [0.07, 0.7, 6.7, null], "600 K": [0.069, 0.68, 6.5, null], "900 K": [0.067, 0.66, 6.4, null]}, "c": {"300 K": [0.069, 0.69, 6.5, null], "600 K": [0.067, 0.67, 6.4, null], "900 K": [0.065, 0.65, 6.3, null]}}, "fermi_level_above_the_conduction_band_bottom_eV": {"300 K": [-0.05, 0.03, 0.19, null], "600 K": [-0.15, -0.02, 0.18, null], "900 K": [-0.27, -0.09, 0.16, null]}, "conductivity_mass_in_electron_masses": {"300 K": [0.4, 0.41, 0.43, null], "600 K": [0.41, 0.42, 0.43, null], "900 K": [0.43, 0.43, 0.44, null]}, "seebeck_mass_in_electron_masses": {"300 K": [0.4, 0.4, 0.4, null], "600 K": [0.4, 0.4, 0.4, null], "900 K": [0.4, 0.4, 0.41, null]}, "highest_power_factor_over_relaxation_time_1e10_W_per_m_K2_s": {"300 K": 2.6, "600 K": 7.2, "900 K": 13}, "doping_at_that_power_factor_per_cm3": {"300 K": 2e+19, "600 K": 6e+19, "900 K": 1e+20}, "seebeck_coefficient_at_that_power_factor_microvolt_per_K": {"300 K": -131, "600 K": -136, "900 K": -125}, "gap_of_these_bands_eV": 6.29}, "ground_state": {"method": "r²SCAN", "program": "dft", "energy_above_hull_meV_per_atom": 0, "magnetic_order": "none"}, "notes_on_the_results": {"notes": ["The bands are r²SCAN's, corrected by a fit to HSE06's own levels at 55 k-points. Near the edges the fit misses a point that is left out of it by about 1 meV, on average.", "The bands have a gap of 6.29 eV, against a gap of 5.34 eV in r²SCAN with spin–orbit coupling.", "Within 0.3 eV of their bottom, the conduction bands have minima at Γ (one valley).", "A null Seebeck coefficient at one doping is where the Fermi level would lie over 0.5 eV beyond the gap, which wasn't calculated."]}, "run_times": {"this_property": ["r²SCAN+SOC single point with band energies, 4 runs (14 atoms, 48 k-points): from 7 s (bands at 6 k-points) to 19 s (bands at 39 k-points) on 16 vCPUs (Intel Xeon), summing to 51 s.", "Gaussian-process model of a hybrid's correction to the bands, 3 runs: 1 to 2 s each on 4 vCPUs (AMD EPYC), summing to 4 s.", "HSE06+SOC single point with band energies, 2 runs (14 atoms, 24 k-points, light settings): 2.6 min (bands at 20 k-points) and 3.5 min (bands at 27 k-points) on 16 vCPUs (Intel Xeon).", "BoltzTraP2, band interpolation and Boltzmann transport (14 atoms, 8 bands, 53 irreducible k-points): 4 s on 4 vCPUs (AMD EPYC).", "BoltzTraP2, band interpolation and search for valleys (14 atoms, 8 bands, 53 irreducible k-points): 2 s on 4 vCPUs (AMD EPYC).", "Together these used 1.9 vCPU-hours."]}}